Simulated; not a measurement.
{"formula": "GaAl3N4", "space_group": "Cm", "property": "point defect", "of": {"defect": "interstitial H"}, "method": {"name": "DD-RSH-CAM supercell at one k-point, with the atoms held where r²SCAN left them after a search in PBEsol, and corrected for its size", "program": "VASP 6.6.1, with our DFT code for the band gap and the permittivities, and pydefect 0.10.1 for the correction", "known_error": "Hydrogen's levels were 0.13 eV from measured ones on average in eight semiconductors, though in wide gaps it came out deep where a shallow state is also seen."}, "notes": ["Charges from +1 to −1 were calculated, in a supercell of 64 atoms whose images lie 9.7 Å apart. There, at one mean-value k-point, away from Γ, VASP relaxed eleven defect structures with PBEsol, and then, with r²SCAN, the best at each charge that the defect held. A relaxation stops, often at its first step in the second functional, once it is predicted to gain under 4 meV more in the first or 8 meV in the second, and that gain is counted. One that runs out of steps may have up to 50 meV left. The size correction (after Kumagai and Oba) uses a static permittivity of 8.1 to 9.4 by axis.", "Only its likeliest places were calculated, so a lower one may have been missed. Only the nearest neighbours are listed, so longer bonds may be left out.", "The remaining notes are on the crystal's structure and ground state.", "The gap in r²SCAN is typically 20 to 30% too narrow, by our tests."], "caution": "Some of these results are doubtful; see the notes after them.", "values": {"host_band_gap_eV": 5.65, "stable_charges": [1, -1], "transition_levels": [{"charges": "+1/-1", "above_valence_band_eV": 3.58, "below_conduction_band_eV": 2.07}]}, "structure": {"cell": {"a": 11.437, "b": 3.125, "c": 5.41, "beta": 118.23}, "sites": [["Ga", "2a", 0, 0, 0], ["Al", "2a", 0.2479, 0, 0.5825], ["Al", "2a", 0.4992, 0, 0.4999], ["Al", "2a", 0.7503, 0, 0.0836], ["N", "2a", 0.1937, 0, 0.1936], ["N", "2a", 0.4357, 0, 0.7633], ["N", "2a", 0.6886, 0, 0.6899], ["N", "2a", 0.9389, 0, 0.2791]], "relaxed_in": "r²SCAN", "starting_structure": "an ordered model of a disordered alloy, made by putting other elements into a structure from the Materials Project or the Crystallography Open Database and relaxing it with the learned potential PET-OMat"}, "ground_state": {"method": "r²SCAN", "program": "our DFT code", "energy_above_hull_meV_per_atom": 5, "magnetic_order": "none"}, "notes_on_the_results": {"notes": ["VASP then ran DD-RSH-CAM on three of the defect's structures and on the perfect cell, with the atoms held. Those are the states that were stable in r²SCAN or might become so, and the hybrid hasn't tested any other charge. The valence-band top is the perfect cell's highest level, moved by r²SCAN's step from its k-point to the true top, and the gap of 5.7 eV is DD-RSH-CAM's by our DFT code. DD-RSH-CAM's share of exact exchange falls from 100% at short range to 22% at long range, which is the inverse of the crystal's electronic permittivity, and is half way between at 0.3 Å.", "As the Fermi level rises through the gap, the defect's charge goes from +1 to −1. (+1/−1) lies 3.58 eV above the valence-band top and 2.07 eV below the conduction-band bottom. It takes more than one electron at once (negative U), and there the charge 0 lies 0.89 eV higher.", "Counting from the valence-band top, the study from r²SCAN's energies, in HSE06's gap of 4.9 eV, has (+1/−1) at 2.97 eV. That puts (+1/−1) 1.92 eV below HSE06's conduction-band bottom.", "At a charge of +1, it has 1 N at 1.04 Å. At a charge of −1, it has 3 Al at 1.75 Å.", "Another form of this crystal is 3 meV per atom lower, so this one may be unstable to a distortion that this supercell can't hold."]}, "run_times": {"this_property": ["Our DFT code, r²SCAN DFPT permittivity and Born charges with their ground state (8 atoms, 120 k-points, further k-points of its own for the field's response): 10 s on 4 vCPUs (AMD EPYC 9R45).", "Our DFT code, RPA@r²SCAN dielectric matrix at one q-point with its ground state (8 atoms, 9 k-points, 765 empty bands, 150 eV screening cutoff): 15 s on 4 vCPUs (Intel Xeon).", "Our DFT code, DD-RSH-CAM single point (8 atoms, 72 k-points): 17 s on 16 vCPUs (AMD EPYC).", "Our DFT code, r²SCAN single point (8 atoms, 120 k-points): 4 s on 4 vCPUs (Intel Xeon 6975P-C).", "Our DFT code, HSE06 single point (8 atoms, 72 k-points): 10 s on 16 vCPUs (AMD EPYC).", "Our DFT code, r²SCAN single point with band energies (8 atoms, 243 k-points, bands at 4 k-points): 7 s on 4 vCPUs (AMD EPYC 9R45).", "Our DFT code, r²SCAN DFPT Γ-point phonons, permittivity and Born charges with their ground state (8 atoms, 120 k-points, further k-points of its own for the field's response): 43 s on 4 vCPUs (Intel Xeon Platinum 8488C).", "pydefect, finite-size charge corrections, 13 runs: 2 to 3 s each on 4 vCPUs, summing to 27 s.", "Its runs, timed or not, include those on the perfect crystal, and the semilocal search for the defect's structures."]}}